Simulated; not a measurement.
{"formula": "MgRh2Ge", "space_group": "P4/mmm", "property": "Bader charges", "method": {"name": "r²SCAN, with Bader's analysis of the density", "program": "our DFT code", "known_error": "In our tests on over 100 crystals, our DFT code's and VASP's mean charges of an element differed by 0.01 e in the median, and by about 0.3 e at most, in perchlorates, where our DFT code's match a calculation with all the electrons."}, "notes": ["A Bader charge is not an oxidation state: in a salt it's usually smaller, and in an alloy it also counts how the atoms share the space.", "Our own script averages the atoms' charges, and gives any maximum of the density on a bond between two like atoms of a non-metal or metalloid to those atoms.", "Electrons between the atoms, as in an electride, count as an atom's unless the density has a maximum there."], "values": {"mean_charges_e": {"Mg": 1.62, "Rh": -0.91, "Ge": 0.2}, "mean_basin_volumes_Å3": {"Mg": 4.8, "Rh": 18.5, "Ge": 13.8}}, "structure": {"cell": {"a": 4.215, "c": 3.132}, "sites": [["Mg", "1a", 0, 0, 0], ["Rh", "2e", 0, 0.5, 0.5], ["Ge", "1c", 0.5, 0.5, 0]], "relaxed_in": "r²SCAN", "starting_structure": "a calculated one from the Open Quantum Materials Database"}, "ground_state": {"method": "r²SCAN", "program": "our DFT code", "energy_above_hull_meV_per_atom": 21, "magnetic_order": "none"}, "notes_on_the_results": {"notes": ["The remaining notes are on the crystal's structure and ground state.", "The crystal lies 21 meV per atom above another structure of this formula, one from the Materials Project in space group Fm-3m."]}, "run_times": {"this_property": ["Our DFT code, r²SCAN single point with Bader charges (4 atoms, 3,630 k-points): 20 s on 4 vCPUs (AMD EPYC)."]}}